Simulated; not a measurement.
{"formula": "La4Sb2N", "space_group": "I4/mmm", "property": "Mössbauer parameters", "of": {"nucleus": "121Sb"}, "method": {"name": "r²SCAN+rVV10", "program": "dft", "known_error": "In our tests its isomer shifts missed 16 measured ones by 0.5 mm/s on average, and its quadrupole couplings missed 83 measured ones of various elements, three of them Sb's, by 10% in the median."}, "notes": ["The parameters are for atoms at rest. Velocities are for the γ ray of 37.13 keV. The coupling is eQVzz, for the ground level's tabulated quadrupole moment Q of −543 mb (Stone, IAEA, INDC(NDS)-0833, 2021).", "The hyperfine field rests on the calculated magnetic order, leaves out its orbital and dipolar parts, and isn't given as a value. At Sb in Pd₂MnSb it was 15% too large (Phys. Rev. C 13, OSTI 7362589).", "The isomer shift is against InSb, from the density at the nucleus by a straight line that is fitted to the measured shifts of 16 sites. In our tests that line put InSb itself at +0.47 mm/s, and not at zero. How well it ranks similar crystals hasn't been tested.", "Spin–orbit coupling is left out, which can move the gradients at and beside Sb. In our tests it moved some heavy elements' by next to nothing, and Bi's in Bi₂Se₃ by over half.", "The gradients are those of the magnetic state, whose order, uneven filling of the orbitals or slight distortion can give a site a gradient or an asymmetry that the structure's symmetry forbids."], "caution": "The crystal's structure or ground state is in some doubt; see the notes after the results.", "values": {"sites": {"Sb": {"isomer_shift_mm_per_s": 1.47, "quadrupole_coupling_mm_per_s": 2.35, "Vzz_1e21_V_per_m2": -5.36, "asymmetry": 0, "Vzz_axis": "along c (towards a neighbouring La)", "contact_hyperfine_field_T": null}}}, "structure": {"cell": {"a": 4.899, "c": 17.076}, "sites": [["La", "4c", 0, 0.5, 0], ["La", "4e", 0, 0, 0.1666], ["Sb", "4e", 0, 0, 0.3588], ["N", "2a", 0, 0, 0]], "relaxed_in": "r²SCAN+rVV10", "starting_structure": "a calculated one from the Alexandria database"}, "ground_state": {"method": "r²SCAN+rVV10", "program": "dft", "energy_above_hull_meV_per_atom": 64, "magnetic_order": "ferromagnetic", "kind_of_order_is_decided_in_this_method": false}, "notes_on_the_results": {"notes": ["At Sb the calculation gives a contact hyperfine field of −6.0 T, counted as positive along the crystal's net spin moment.", "By Löwdin's projections, Sb's valence shell holds 1.53 s and 3.86 p electrons, of which the p orbital along the axis of Vzz holds 1.30 electrons, and the two across it 1.28 each on average. These counts move charge from anions to cations, so they compare only between sites with like neighbours, and to about 0.03 electron. In our tests an imbalance of under 0.2 electron followed the gradient poorly. In a few test crystals an s electron was worth about −19 mm/s of shift, and a p electron +1.", "The remaining notes are on the crystal's structure and ground state.", "DFT often gives a metal weak moments that the real one lacks, so this one's may not be real."]}, "run_times": {"this_property": ["r²SCAN+rVV10 single point with electric field gradients, 2 runs (7 atoms, spin-polarised): 27 s (972 k-points) and 52 s (1,944 k-points) on 16 vCPUs (AMD EPYC).", "r²SCAN+rVV10 single point (7 atoms, 392 k-points, spin-polarised): 40 s on 4 vCPUs (AMD EPYC).", "Together these used 24 vCPU-minutes."]}}